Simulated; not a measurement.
{"formula": "VFeP", "space_group": "Pnma", "property": "phonon spectrum", "method": {"name": "harmonic phonons by finite displacements in r²SCAN", "program": "The DFT code for the forces and phonopy 4.13 for the interpolation, with our own scripts for the force constants and sums", "known_error": "In our tests on crystals that r²SCAN makes magnetic metals, the highest optical frequency at Γ, without any longitudinal shift, was typically 4% from the measured one and at worst 19% (12 crystals), but it gave a stable ferromagnet (hcp Co) a large imaginary mode in two programs."}, "notes": ["The force constants are from frozen waves at 9 distinct wavevectors, on a superlattice that is at least 13 Å across.", "The electrons are smeared by 0.15 eV, which weakens any anomaly that comes from the Fermi surface.", "The sums over the modes are given whether or not the crystal survives to each temperature, and leave out anharmonicity, thermal expansion, the electrons' part and the spins' part.", "The k-points can move a metal's low modes far: in our tests a denser mesh raised one by half in one metal, and made a large imaginary one real in another.", "The spectrum is that of this magnetic state, and weak moments that the real metal lacks could hide an instability.", "An instability that the Fermi surface causes between the calculated wavevectors could be missed, as could a weak one to a uniform strain.", "The Debye temperature is that of a Debye spectrum with the same mean frequency, and can lie far from the usual one, which rests on the sound waves.", "The dispersion's lines are in the reciprocal axes of the conventional cell, and run from Γ up to the wave that doubles the primitive cell. A point with * is interpolated, which is least sure for the lowest branches, and can make a real mode imaginary.", "Wavevectors q are in the reciprocal axes of the conventional cell."], "caution": "Some of these results are doubtful; see the notes after them.", "values": {"has_imaginary_modes": false, "highest_frequency_cm-1": 466, "optical_frequencies_at_gamma_cm-1": [167, 187, 189, 197, 202, 212, 219, 226, 227, 233, 248, 252, 268, 269, 272, 284, 285, 288, 294, 302, 331, 393, 403, 410, 418, 431, 434, 440, 447, 447, 447, 449, 459], "frequencies_at_zone_boundary_cm-1": {"q = (0, 0, 1/2)": [111, 111, 118, 118, 184, 184, 198, 198, 211, 211, 223, 223, 239, 239, 260, 260, 262, 262, 277, 277, 290, 290, 328, 328, 399, 399, 413, 413, 437, 437, 442, 442, 450, 450, 456, 456], "q = (0, 1/2, 0)": [117, 117, 147, 147, 188, 188, 194, 194, 214, 214, 228, 228, 247, 247, 254, 254, 263, 263, 271, 271, 291, 291, 331, 331, 383, 383, 407, 407, 435, 435, 447, 447, 458, 458, 459, 459], "q = (1/2, 0, 0)": [120, 120, 127, 127, 197, 197, 197, 197, 210, 210, 214, 214, 241, 241, 247, 247, 263, 263, 282, 282, 299, 299, 322, 322, 406, 406, 410, 410, 437, 437, 443, 443, 450, 450, 453, 453], "q = (1/2, 1/2, 0)": [123, 123, 123, 123, 201, 201, 201, 201, 221, 221, 221, 221, 238, 238, 238, 238, 266, 266, 266, 266, 314, 314, 314, 314, 397, 397, 397, 397, 450, 450, 450, 450, 456, 456, 456, 456], "q = (1/2, 1/2, 1/2)": [123, 123, 123, 123, 206, 206, 206, 206, 213, 213, 213, 213, 243, 243, 243, 243, 263, 263, 263, 263, 317, 317, 317, 317, 396, 396, 396, 396, 450, 450, 450, 450, 456, 456, 456, 456], "q = (0, 1/2, 1/2)": [126, 126, 138, 138, 186, 186, 200, 200, 219, 219, 227, 227, 240, 240, 257, 257, 257, 257, 268, 268, 288, 288, 336, 336, 384, 384, 406, 406, 442, 442, 451, 451, 452, 452, 461, 461], "q = (1/2, 0, 1/2)": [138, 138, 150, 150, 178, 178, 178, 178, 224, 224, 240, 240, 241, 241, 260, 260, 262, 262, 272, 272, 278, 278, 315, 315, 407, 407, 410, 410, 444, 444, 446, 446, 446, 446, 449, 449]}, "dispersion_cm-1": {"(ζ, 0, 0)": {"ζ = 0": [0, 0, 0, 167, 187, 189, 197, 202, 212, 219, 226, 227, 233, 248, 252, 268, 269, 272, 284, 285, 288, 294, 302, 331, 393, 403, 410, 418, 431, 434, 440, 447, 447, 447, 449, 459], "ζ = 1/4*": [65, 68, 108, 156, 171, 190, 193, 203, 208, 218, 227, 232, 238, 246, 256, 256, 267, 267, 279, 284, 291, 296, 310, 329, 397, 405, 409, 416, 434, 437, 438, 448, 448, 448, 450, 455], "ζ = 1/2": [120, 120, 127, 127, 197, 197, 197, 197, 210, 210, 214, 214, 241, 241, 247, 247, 263, 263, 282, 282, 299, 299, 322, 322, 406, 406, 410, 410, 437, 437, 443, 443, 450, 450, 453, 453]}, "(0, ζ, 0)": {"ζ = 0": [0, 0, 0, 167, 187, 189, 197, 202, 212, 219, 226, 227, 233, 248, 252, 268, 269, 272, 284, 285, 288, 294, 302, 331, 393, 403, 410, 418, 431, 434, 440, 447, 447, 447, 449, 459], "ζ = 1/4*": [102, 114, 145, 153, 164, 184, 189, 192, 209, 225, 227, 233, 238, 245, 252, 264, 267, 269, 274, 278, 278, 292, 309, 327, 387, 396, 412, 413, 424, 439, 440, 444, 453, 454, 457, 463], "ζ = 1/2": [117, 117, 147, 147, 188, 188, 194, 194, 214, 214, 228, 228, 247, 247, 254, 254, 263, 263, 271, 271, 291, 291, 331, 331, 383, 383, 407, 407, 435, 435, 447, 447, 458, 458, 459, 459]}, "(0, 0, ζ)": {"ζ = 0": [0, 0, 0, 167, 187, 189, 197, 202, 212, 219, 226, 227, 233, 248, 252, 268, 269, 272, 284, 285, 288, 294, 302, 331, 393, 403, 410, 418, 431, 434, 440, 447, 447, 447, 449, 459], "ζ = 1/4*": [59, 60, 101, 150, 168, 188, 198, 208, 211, 212, 230, 233, 235, 249, 254, 259, 266, 267, 278, 280, 288, 293, 314, 332, 394, 402, 411, 416, 432, 436, 443, 443, 447, 450, 452, 458], "ζ = 1/2": [111, 111, 118, 118, 184, 184, 198, 198, 211, 211, 223, 223, 239, 239, 260, 260, 262, 262, 277, 277, 290, 290, 328, 328, 399, 399, 413, 413, 437, 437, 442, 442, 450, 450, 456, 456]}}, "density_of_states": {"bin_width_cm-1": 25, "percent_of_modes": [0, 0, 0, 1, 3, 5, 4, 8, 8, 12, 13, 7, 4, 2, 0, 5, 7, 12, 10]}, "mean_frequency_cm-1": 296, "mean_frequency_by_element_cm-1": {"V": 227, "Fe": 280, "P": 380}, "debye_temperature_of_the_mean_frequency_K": 567, "widest_gap_cm-1": 46, "branch_groups": [{"branches": 24, "range_cm-1": [0, 336], "kinetic_energy_percent": {"V": 47, "Fe": 42, "P": 12}}, {"branches": 4, "range_cm-1": [382, 418], "kinetic_energy_percent": {"P": 77, "V": 12, "Fe": 11}}, {"branches": 8, "range_cm-1": [424, 466], "kinetic_energy_percent": {"P": 76, "Fe": 20}}], "zero_point_energy_meV_per_atom": 55.0, "vibrational_free_energy_meV_per_atom": {"50 K": 55, "100 K": 54, "200 K": 45, "298 K": 29, "600 K": -62, "1000 K": -239}, "vibrational_entropy_J_per_K_mol_atoms": {"50 K": 0.5, "100 K": 3.7, "200 K": 12.6, "298 K": 20.2, "600 K": 36.0, "1000 K": 48.4}, "isochoric_heat_capacity_J_per_K_mol_atoms": {"50 K": 1.8, "100 K": 8.2, "200 K": 17.2, "298 K": 20.8, "600 K": 23.8, "1000 K": 24.5}, "isochoric_specific_heat_at_298_K_J_per_g_K": 0.454, "mean_on_site_force_constant_N_per_m": {"V": 171, "Fe": 284, "P": 282}, "rms_displacement_along_one_axis_at_298_K_Å": {"V": 0.065, "Fe": 0.053, "P": 0.057}, "rms_displacement_along_one_axis_at_0_K_Å": {"V": 0.04, "Fe": 0.035, "P": 0.041}, "rms_displacement_by_axis_at_298_K_Å": {"V": {"a": 0.058, "b": 0.077, "c": 0.057}, "Fe": {"a": 0.052, "b": 0.053, "c": 0.054}, "P": {"a": 0.057, "b": 0.055, "c": 0.058}}}, "structure": {"cell": {"a": 5.856, "b": 3.486, "c": 6.623}, "sites": [["V", "4c", 0.0234, 0.25, 0.1761], ["Fe", "4c", 0.1428, 0.25, 0.5628], ["P", "4c", 0.2707, 0.25, 0.8782]], "relaxed_in": "r²SCAN", "starting_structure": "a calculated one from the Materials Project"}, "ground_state": {"method": "r²SCAN", "program": "dft", "energy_above_hull_meV_per_atom": 0, "magnetic_order": "antiferromagnetic"}, "notes_on_the_results": {"notes": ["Those differ slightly, which adds to the error of any difference between the runs, and can by itself fail a check.", "The zone's boundary is listed only where a wave doubles the cell. The softest mode there has 41% of its kinetic energy on Fe, 37% on V and 21% on P, and moves the atoms mostly along b.", "It's calculated as a metal, without LO–TO splitting, so if the real crystal has a gap, the top of each band of modes may be too low.", "The forces are those of its calculated antiferromagnetic order at 0 K.", "The remaining notes are on the crystal's structure and ground state.", "Learned potentials relaxed some other structures of this formula and put them higher, and DFT didn't calculate them, so one may still be lower.", "DFT often gives a metal weak moments that the real one lacks, so this one's may not be real."]}, "run_times": {"this_property": ["r²SCAN single point, 51 runs (spin-polarised): from 39 s (12 atoms, 720 k-points) to 5.2 min (24 atoms, 360 k-points) on 16 vCPUs, summing to 2.8 h.", "r²SCAN single point, 18 runs (48 atoms, 180 k-points, spin-polarised): 69 min to 1.8 h each on 16 vCPUs (AMD EPYC), summing to 26 h.", "phonopy, phonon spectrum and thermal properties from given force constants (12 atoms): 2 s on 4 vCPUs (AMD EPYC).", "phonopy, phonon density of states from given force constants (12 atoms): 2 s on 4 vCPUs (AMD EPYC).", "phonopy, phonon dispersion from given force constants (12 atoms): 2 s on 4 vCPUs (AMD EPYC).", "Together these used 465 vCPU-hours."]}}